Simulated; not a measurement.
{"formula": "BaInPbH", "space_group": "P3m1", "property": "electric field gradients and quadrupole couplings", "method": {"name": "r²SCAN+rVV10", "program": "dft", "known_error": "In our tests on 74 crystals, 83 quadrupole couplings of various elements lay typically 10% from the measured ones, and within 25% four times in five, though small ones can be far off."}, "notes": ["The gradients are for atoms at rest. Vzz is the tensor's principal value of largest size. A coupling is the size of eQVzz/h, for the isotope's tabulated quadrupole moment Q (Stone, IAEA, INDC(NDS)-0833, 2021).", "Spin–orbit coupling is left out, which can move the gradients at and beside In and Pb. In our tests it moved some heavy elements' by next to nothing, and Bi's in Bi₂Se₃ by over half.", "We haven't compared a gradient at Pb with measurement, so the known error doesn't cover it.", "Our tests had no ²H.", "The remaining notes are on the crystal's structure and ground state.", "Without spin–orbit coupling, the gap in r²SCAN+rVV10 of a compound of Pb, Bi or Po can be far wider than the real one, as it is in PbTe and Bi₂Te₃.", "With spin–orbit coupling a gap in r²SCAN+rVV10 is usually too narrow, so it needn't be nearer the real one than the gap without."], "structure": {"cell": {"a": 4.833, "c": 5.346}, "sites": [["Ba", "1a", 0, 0, 0], ["In", "1b", "1/3", "2/3", 0.4244], ["Pb", "1c", "2/3", "1/3", 0.5799], ["H", "1b", "1/3", "2/3", 0.0646]], "relaxed_in": "r²SCAN+rVV10", "starting_structure": "a calculated one from the Alexandria database"}, "values": {"sites": {"Ba": {"Vzz_1e21_V_per_m2": 4.77, "asymmetry": 0.0, "isotope": "137Ba", "quadrupole_coupling_size_MHz": 27.2, "highest_NQR_line_MHz": 13.6}, "In": {"Vzz_1e21_V_per_m2": 4.94, "asymmetry": 0.0, "Vzz_axis": "along c (towards a neighbouring H)", "isotope": "115In", "quadrupole_coupling_size_MHz": 92.2, "highest_NQR_line_MHz": 15.4}, "Pb": {"Vzz_1e21_V_per_m2": -23.6, "asymmetry": 0.0}, "H": {"Vzz_1e21_V_per_m2": 0.31, "asymmetry": 0.0, "isotope": "2H", "quadrupole_coupling_size_MHz": 0.022, "highest_NQR_line_MHz": 0.016}}}, "ground_state": {"method": "r²SCAN+rVV10", "program": "dft", "energy_above_hull_meV_per_atom": 4, "magnetic_order": "none"}, "notes_on_the_results": {"notes": ["By Löwdin's projections, In's p orbital along the axis of Vzz holds 0.59 electrons, and the two across it 0.70 each on average. These counts move charge from anions to cations, so they compare only between sites with like neighbours, and to about 0.03 electron. In our tests an imbalance of under 0.2 electron followed the gradient poorly."]}, "run_times": {"this_property": ["r²SCAN+rVV10 single point with electric field gradients (4 atoms, 448 k-points): 18 s on 4 vCPUs (Intel Xeon).", "r²SCAN+rVV10 single point (4 atoms, 448 k-points): 20 s on 4 vCPUs (Intel Xeon).", "Together these used 2.5 vCPU-minutes."]}}